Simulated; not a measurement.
{"formula": "KUCl5", "space_group": "C2/c", "property": "magnetic ordering temperature, exchange couplings and magnons", "method": {"name": "r²SCAN+U (U = 1 eV on uranium) fit to collinear orders' energies, with a classical Monte Carlo", "program": "The DFT code and UppASD 6.0.2", "known_error": "Our tests had too few crystals with such spins to give its error."}, "notes": ["These values belong to the calculated collinear order, which may well not be the real one, and another order would have others.", "The couplings are from the energies of collinear orders, with the relaxed crystal held. 13 runs were made, in cells of up to 28 atoms. The k-meshes have 12 to 24 points.", "The Curie–Weiss temperature is much rougher than an ordering temperature, and can have the wrong sign where couplings compete.", "With the same couplings, quantum spins S would have mean-field and Curie–Weiss temperatures (S + 1)/S times as large as these classical ones.", "With a U the couplings and magnons may still be too strong. Classical spins order too low, which can hide that in the temperature.", "The remaining notes are on the crystal's structure and ground state.", "The ground state's moments on uranium are the spins alone, without the orbital moments that spin–orbit coupling brings. The real moments on uranium, and their order, may be quite different, or they may vanish.", "In our tests on UO₂, CeO₂ and CeF₃, the gap in r²SCAN+U was about 1 to 3 eV too narrow (against the measured gaps in Chen and Kaltsoyannis, J. Phys. Chem. C 126, 11426, 2022; Lukens et al., Chemical Science, 2023; and Itoh et al., Journal of Luminescence, 2009).", "With spin–orbit coupling a gap in r²SCAN+U is usually too narrow, so it needn't be nearer the real one than the gap without.", "r²SCAN+U can choose the wrong magnetic order, or give one to a crystal that really has none."], "structure": {"cell": {"a": 11.988, "b": 8.353, "c": 10.701, "beta": 113.47}, "sites": [["K", "4e", 0, 0.4679, 0.25], ["U", "4a", 0, 0, 0], ["Cl", "4e", 0, 0.0781, 0.25], ["Cl", "8f", 0.0763, 0.2919, 0.9994], ["Cl", "8f", 0.2192, 0.1026, 0.6213]], "relaxed_in": "r²SCAN+U (U = 1 eV on uranium)", "starting_structure": "a calculated one from the Alexandria database"}, "values": {"neel_temperature_K": null}, "ground_state": {"method": "r²SCAN+U", "program": "dft", "energy_above_hull_meV_per_atom": 28, "magnetic_order": "antiferromagnetic"}, "notes_on_the_results": {"notes": ["Because of the f moments of U, none of the figures below is given as a value.", "They are fitted to E = −Σ J e·e over pairs of unit vectors, so a positive J favours parallel spins. There are 5 couplings, out to 8.4 Å, which take in those of longer bonds. Of the couplings, 1 is too small to tell from none, and taken as none. The fit misses the energies by 0.00 meV per spin, where those energies span 0.76 meV per spin. The spins are U 2.0 μB, by the orders' net moments. Spin–orbit coupling is left out, and the functional describes the f moments of U badly, so what follows may be far from the truth.", "The chief couplings in meV, each with the first atom's number of such neighbours and how their spins lie: U–U −0.37 (2 at 5.35 Å, opposed), 0.00 (2 at 7.31 Å, parallel), 0.00 (4 at 7.51 Å, opposed), +0.01 (2 at 8.35 Å, parallel).", "All of one atom's couplings add up to: U +0.77 meV. In such a sum each counts as positive where it favours this order. In the model, parallel spins lie 0.75 meV per spin above this order, with the structure held.", "In the model this order is stable against every small turn, so no spiral, canting or other order lies lower.", "In a classical Monte Carlo (UppASD) it orders at 0.79 K, against 3.0 K in mean field. The Curie–Weiss temperature is −2.8 K for these classical spins.", "Magnons, by UppASD's linear spin-wave theory without anisotropy: their band is 0.79 meV wide, and long waves travel at 0.61 km/s in the fastest direction and 0.09 in the slowest."]}, "run_times": {"this_property": ["r²SCAN+U single point, 12 runs (spin-polarised): from 48 s (14 atoms, 24 k-points) to 3.1 min (28 atoms, 12 k-points) on 16 vCPUs, summing to 23 min.", "r²SCAN+U single point (14 atoms, 24 k-points, spin-polarised): 2.3 min on 4 vCPUs (Intel Xeon).", "UppASD, classical Heisenberg Monte Carlo temperature scan with the model's ground state and spin waves (2 spins and 10 couplings per cell, supercells of some thousands of spins): 17 s on 16 vCPUs (AMD EPYC).", "Together these used 6.2 vCPU-hours."]}}